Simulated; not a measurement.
{"formula": "SrB4O7", "space_group": "Pmn2_1", "property": "spin–orbit splittings at the band edges", "method": {"name": "r²SCAN with spin–orbit coupling", "program": "dft", "known_error": "In our tests on 11 semiconductors with no atom heavier than tellurium, r²SCAN's split-off energies were typically 5% under the measured ones (in Carrier and Wei, arXiv:cond-mat/0403409), while its gaps are usually too narrow, and its spin splittings have had only one test against measurement (Sakano et al., arXiv:1205.3005)."}, "notes": ["The bands, and so the gap, were made self-consistent with spin–orbit coupling, with no atom moved.", "Coordinates of k are in the reciprocal axes of the conventional cell.", "The remaining notes are on the crystal's structure and ground state.", "The gap in r²SCAN is typically 20 to 30% too narrow, by our tests."], "structure": {"cell": {"a": 10.719, "b": 4.429, "c": 4.238}, "sites": [["Sr", "2a", 0, 0.2115, 0], ["B", "4b", 0.1217, 0.674, 0.4704], ["B", "4b", 0.249, 0.8218, 0.9952], ["O", "2a", 0, 0.7723, 0.5761], ["O", "4b", 0.1355, 0.7264, 0.1342], ["O", "4b", 0.1414, 0.357, 0.5418], ["O", "4b", 0.2223, 0.868, 0.6381]], "relaxed_in": "r²SCAN", "starting_structure": "a measured one from the Crystallography Open Database"}, "values": {"r²SCAN_gap_without_the_coupling_eV": 8.01, "r²SCAN_gap_with_the_coupling_eV": 8.01, "valence_top_at": "near k = (0.02, 0.5, 0.42)", "conduction_bottom_at": "near k = (0.01, 0, 0)", "valence_spin_splitting_meV": 0, "conduction_spin_splitting_meV": 0, "conduction_spin_splitting_coefficient_α_eV_Å": "under 0.05"}, "measured": ["Measured: optical gap 10.33 eV (orthorhombic Pmn21, optical absorption edge)."], "ground_state": {"method": "r²SCAN", "program": "dft", "energy_above_hull_meV_per_atom": 0, "magnetic_order": "none"}, "notes_on_the_results": {"notes": ["Without the coupling, neither edge is a threefold level that lies clear of the other bands, so no split-off energy is given.", "Spins at the valence edge: the band's two branches lie within 1 meV of each other. The edge lies 0.124 Å⁻¹ from the zone-boundary point k = (0, 0.5, 0.5), where time reversal makes them meet, and 26 meV higher than the band there. That is more than the splitting, so the edge has been moved by something else, and no Rashba coefficient describes it.", "Spins at the conduction edge: the band's two branches lie within 1 meV of each other. Near Γ they have no splitting that is linear in k, or one with a coefficient under 0.05 eV Å."]}, "run_times": {"this_property": ["r²SCAN+SOC single point with band energies (24 atoms, 60 k-points, with a search for the band edges): 3.8 min on 16 vCPUs (AMD EPYC)."]}}